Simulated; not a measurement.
{"material": "amorphous SiO₂/largely crystalline HfO₂ with an oxide layer of 75% Be and 25% Sr", "family": "dipole layers between amorphous silica and largely crystalline hafnia", "design": {"dopant": "Be", "codopant": "Sr", "share": 25}, "added_cations_1e14_per_cm2": {"Be": 5.44, "Sr": 1.81}, "method": "Learned potentials made this structure. NEP89 quenched the two films, and PET-MAD relaxed them, and then, with every mass set to 25 u, melted the middle of the stack at 5000 K, held it at 3200 K for 4.5 ps, cooled it to 1400 K in 9 ps and then to 100 K, and relaxed it. r²SCAN at 500 eV (PAW, Γ point, dipole correction) then relaxed it for up to 12 steps, towards 0.12 eV/Å. Atoms tagged 0 stayed where the potentials put them, and those tagged 2 moved as one body. The undoped stacks' and crystalline oxides' values were calculated beforehand in the DFT code, with the same PAW files. A threshold shift is the vacuum step of a blank, which is the same stack with a layer of HfO₂, less this stack's.", "check_against_measurements": "This method missed its check: for six elements, differences between mean shifts were 0.32 V off, where 0.25 was allowed and predicting no change gives 0.44. That supports a large change's direction, and not its size. The other quantities are unchecked. No measured shift was compared for Be. Measured with Sr alone, in other stacks: the most negative of five caps of unknown dose (Kirsch et al., Applied Physics Letters, 2008), whose shifts were 0.25 to 0.6 V in size (Sivasubramani et al., VLSI Symposium 2007).", "limits": "There is no silicon channel, gate metal or fixed charge, and the layer was put at the interface by hand. The potentials have no explicit long-range electrostatics. PET-MAD's energies favour large dipoles more than r²SCAN's do, so it probably exaggerates differences between layers. The slab's free faces can set its gap. The melt's height is fixed by an assumed volume for each oxide, which the added thickness mostly repeats.", "note": "This is one small glass. Its step scatters from glass to glass by 0.6 to 1.2 V, depending on the layer, so only the mean of many is a prediction. A state's shares are as the DFT code divides it among the atoms, and another division would give other shares.", "zero_of_the_shifts": "The blank only adds HfO₂ to HfO₂, which should shift nothing, yet its vacuum step lies 0.26 ± 0.05 V from that of the stack with no layer, for an unknown cause. So the zero of these shifts is unsure by about that much, and those from the blank were mostly more negative than the measured ones.", "threshold_shift_of_all_cells_V": {"mean": -0.321, "standard_error": 0.072, "cells": 128, "mean_from_the_stack_with_no_layer": -0.056}, "r2SCAN": {"vacuum_step_hafnia_less_silica_eV": -2.277, "slab_gap_eV": 3.486, "highest_filled_state_shares": {"Si": 0.04, "O": 0.95, "Hf": 0.0, "Be": 0.0, "Sr": 0.01}, "lowest_empty_state_shares": {"Si": 0.0, "O": 0.39, "Hf": 0.61, "Be": 0.0, "Sr": 0.0}, "threshold_shift_V": 0.905, "largest_force_left_eV_per_angstrom": 0.114, "dopants": {"Be": {"effective_coordination_number": 3.02, "oxygen_bond_angstrom": 1.559, "share_of_its_oxygens_on_Si": 0.21, "share_of_its_oxygens_on_Hf": 0.71}, "Sr": {"effective_coordination_number": 5.34, "oxygen_bond_angstrom": 2.564, "share_of_its_oxygens_on_Si": 0.29, "share_of_its_oxygens_on_Hf": 0.64}}, "Si_O_Si_bridges": 45, "oxygens_on_one_Si": 6, "O_O_bonds": 0}, "structure_from_the_learned_potentials": {"cell_angstrom": [10.5, 10.5, 28.0], "elements": "Si Si Si O Si O Si O O O O Si Si Si Si O O Si O Si Si O O Si O Si O O Si O O Si O Si O Si Si O Si Si Si O O O O O O O O Si O O O O Si O O O O O O O O O O O O O O O O O O Hf Hf O O O O O O O O O Hf O O O O O O O O Hf O O O Hf O Hf O O Hf O Hf Hf Hf O O O Hf O O Hf Hf O O Hf O O Hf Hf O O O Hf Hf O O Hf Hf O Hf O O O O Hf Hf O O Hf O O O O Be O Be Sr O Be O O Sr O O Be Be Be", "tags": "1011110001110111010111011010011010000100011100000101010010010000010101112111121121112221222121112212112211222222221122221121211112112121121212211111111111111111", "positions_angstrom": [[2.872, 6.72, 11.472], [4.583, 10.281, 6.245], [5.671, 5.78, 11.208], [8.32, 2.157, 12.548], [9.534, 9.087, 12.029], [8.294, 3.826, 10.198], [7.96, 3.932, 8.631], [3.571, 0.845, 5.488], [2.392, 4.998, 7.75], [2.158, 3.627, 13.389], [5.86, 6.652, 9.852], [8.114, 6.46, 13.087], [2.43, 1.911, 6.004], [2.919, 1.697, 11.346], [5.449, 2.586, 10.561], [2.976, 0.771, 10.009], [4.439, 0.126, 7.848], [1.576, 4.072, 11.94], [9.932, 1.533, 7.504], [9.257, 4.715, 11.123], [8.112, 1.182, 11.317], [4.278, 6.052, 11.945], [4.771, 2.489, 9.026], [1.31, 0.259, 13.722], [5.782, 4.15, 10.967], [3.667, 1.329, 8.65], [3.065, 6.672, 9.852], [2.744, 3.464, 5.576], [8.448, 7.494, 6.802], [8.954, 7.796, 12.82], [2.054, 1.04, 12.532], [3.612, 7.319, 6.532], [1.699, 5.668, 11.843], [7.721, 10.218, 6.064], [0.664, 5.128, 5.884], [2.115, 6.365, 8.581], [6.062, 6.389, 8.271], [6.642, 1.513, 10.647], [2.249, 4.91, 6.125], [8.604, 1.15, 8.357], [9.87, 1.815, 5.9], [2.357, 3.14, 10.867], [10.095, 8.561, 10.574], [9.058, 6.188, 10.405], [9.361, 3.34, 5.563], [0.924, 1.578, 5.435], [7.606, 2.42, 8.173], [9.434, 7.773, 8.08], [8.337, 8.736, 5.762], [9.904, 7.296, 9.564], [4.711, 6.505, 7.411], [4.453, 2.037, 11.749], [7.852, 10.403, 7.677], [8.321, 10.13, 11.872], [9.651, 4.77, 6.306], [9.295, 4.494, 7.879], [0.666, 6.384, 9.212], [6.132, 10.405, 5.719], [3.072, 6.178, 5.476], [8.778, 5.03, 12.632], [4.128, 8.732, 5.946], [7.008, 7.414, 7.496], [8.808, 6.131, 5.972], [6.715, 4.896, 8.26], [2.352, 7.602, 7.542], [0.231, 9.73, 12.99], [8.712, 0.802, 5.321], [2.517, 8.077, 12.204], [2.51, 1.845, 7.632], [9.02, 1.046, 9.918], [6.708, 6.382, 12.291], [0.068, 3.848, 11.39], [8.532, 1.636, 22.606], [3.197, 6.945, 18.593], [8.223, 10.379, 18.636], [4.374, 8.663, 19.059], [4.761, 8.238, 14.947], [8.502, 3.387, 20.652], [5.276, 5.187, 15.128], [9.326, 3.384, 16.864], [0.848, 8.622, 22.679], [4.607, 2.323, 15.041], [6.93, 6.73, 16.912], [1.261, 3.062, 17.633], [4.657, 5.125, 21.136], [8.536, 8.629, 22.615], [8.5, 10.376, 20.66], [9.476, 6.618, 16.862], [5.777, 3.378, 20.839], [3.287, 1.629, 22.618], [8.505, 6.887, 20.65], [1.336, 0.334, 17.663], [0.532, 6.881, 20.85], [2.909, 3.586, 18.594], [1.01, 7.484, 14.561], [9.661, 5.17, 19.032], [3.288, 8.62, 22.606], [7.246, 6.878, 22.232], [1.455, 4.952, 15.681], [9.912, 5.133, 21.137], [3.904, 3.823, 16.921], [7.137, 5.041, 18.698], [7.241, 3.382, 22.232], [3.253, 6.858, 20.658], [8.31, 6.897, 18.554], [3.019, 10.138, 18.425], [9.912, 8.628, 21.149], [3.247, 10.382, 20.661], [3.248, 3.369, 20.652], [3.286, 5.116, 22.612], [9.913, 1.63, 21.144], [0.846, 1.631, 22.674], [0.843, 5.131, 22.67], [7.244, 10.38, 22.24], [5.864, 8.562, 16.692], [6.953, 1.48, 18.639], [0.525, 3.38, 20.853], [1.997, 10.376, 22.249], [6.097, 8.626, 22.664], [0.526, 10.378, 20.866], [8.045, 3.206, 18.503], [5.639, 5.131, 17.238], [6.091, 5.129, 22.661], [4.057, 10.064, 16.641], [8.533, 5.137, 22.603], [0.201, 4.919, 17.254], [5.255, 1.681, 16.769], [3.962, 1.637, 18.548], [6.565, 3.269, 16.865], [1.996, 6.872, 22.243], [3.395, 4.107, 14.899], [1.994, 8.378, 18.063], [4.656, 1.63, 21.142], [9.529, 8.625, 18.988], [6.094, 1.635, 22.665], [9.577, 1.623, 18.924], [7.042, 8.752, 18.428], [4.664, 8.624, 21.139], [0.087, 1.596, 16.869], [5.772, 10.379, 20.855], [9.061, 0.158, 16.723], [1.996, 3.376, 22.241], [5.778, 6.875, 20.841], [4.416, 5.084, 19.03], [6.494, 0.132, 16.257], [3.19, 6.073, 14.391], [7.884, 10.085, 15.873], [7.774, 8.601, 15.661], [1.723, 6.215, 14.794], [7.274, 3.58, 14.142], [7.954, 6.114, 14.63], [4.53, 6.645, 14.812], [2.394, 9.674, 14.375], [0.658, 1.09, 14.954], [0.256, 8.724, 16.45], [1.852, 5.393, 18.454], [4.454, 6.88, 17.072], [1.83, 8.287, 13.547], [8.116, 7.029, 15.819], [3.7, 9.372, 15.191]]}, "structure_after_r2SCAN": {"cell_angstrom": [10.5, 10.5, 28.0], "elements": "Si Si Si O Si O Si O O O O Si Si Si Si O O Si O Si Si O O Si O Si O O Si O O Si O Si O Si Si O Si Si Si O O O O O O O O Si O O O O Si O O O O O O O O O O O O O O O O O O Hf Hf O O O O O O O O O Hf O O O O O O O O Hf O O O Hf O Hf O O Hf O Hf Hf Hf O O O Hf O O Hf Hf O O Hf O O Hf Hf O O O Hf Hf O O Hf Hf O Hf O O O O Hf Hf O O Hf O O O O Be O Be Sr O Be O O Sr O O Be Be Be", "tags": "1011110001110111010111011010011010000100011100000101010010010000010101112111121121112221222121112212112211222222221122221121211112112121121212211111111111111111", "positions_angstrom": [[2.814, 6.676, 11.422], [4.583, 10.281, 6.245], [5.589, 5.786, 11.191], [8.35, 2.098, 12.563], [9.303, 9.075, 11.956], [8.126, 3.864, 10.229], [7.96, 3.932, 8.631], [3.571, 0.845, 5.488], [2.392, 4.998, 7.75], [1.833, 3.411, 13.198], [5.842, 6.659, 9.854], [8.132, 6.344, 13.014], [2.43, 1.911, 6.004], [2.865, 1.538, 11.303], [5.344, 2.593, 10.581], [3.029, 0.63, 9.972], [4.439, 0.126, 7.848], [1.47, 3.911, 11.709], [9.932, 1.533, 7.504], [9.23, 4.725, 11.008], [8.043, 1.185, 11.306], [4.293, 6.287, 12.039], [4.771, 2.489, 9.026], [1.104, 0.179, 13.62], [5.519, 4.172, 10.972], [3.667, 1.329, 8.65], [3.126, 6.611, 9.826], [2.744, 3.464, 5.576], [8.448, 7.494, 6.802], [8.747, 7.788, 12.758], [1.977, 0.848, 12.451], [3.612, 7.319, 6.532], [1.782, 5.47, 11.673], [7.721, 10.218, 6.064], [0.664, 5.128, 5.884], [2.115, 6.365, 8.581], [6.062, 6.389, 8.271], [6.588, 1.597, 10.695], [2.249, 4.91, 6.125], [8.604, 1.15, 8.357], [9.87, 1.815, 5.9], [2.277, 2.93, 10.718], [9.954, 8.585, 10.547], [9.0, 6.187, 10.307], [9.361, 3.34, 5.563], [0.924, 1.578, 5.435], [7.606, 2.42, 8.173], [9.434, 7.773, 8.08], [8.337, 8.736, 5.762], [9.88, 7.313, 9.548], [4.711, 6.505, 7.411], [4.36, 1.979, 11.757], [7.852, 10.403, 7.677], [8.082, 10.1, 11.794], [9.651, 4.77, 6.306], [9.295, 4.494, 7.879], [0.698, 6.461, 9.272], [6.132, 10.405, 5.719], [3.072, 6.178, 5.476], [9.003, 5.037, 12.573], [4.128, 8.732, 5.946], [7.008, 7.414, 7.496], [8.808, 6.131, 5.972], [6.715, 4.896, 8.26], [2.352, 7.602, 7.542], [-0.03, 9.722, 12.917], [8.712, 0.802, 5.321], [2.222, 7.98, 12.087], [2.51, 1.845, 7.632], [8.974, 1.05, 9.931], [6.744, 6.12, 12.24], [0.024, 3.812, 11.008], [7.985, 1.476, 22.389], [2.771, 6.795, 18.354], [7.769, 10.219, 18.39], [3.849, 8.505, 18.903], [4.401, 8.03, 14.678], [7.955, 3.227, 20.434], [4.94, 5.033, 14.849], [8.888, 3.239, 16.602], [0.301, 8.462, 22.462], [4.137, 2.111, 14.922], [6.594, 6.546, 16.639], [0.8, 2.922, 17.489], [4.11, 4.965, 20.919], [7.989, 8.469, 22.398], [7.952, 10.216, 20.442], [9.134, 6.526, 16.728], [5.23, 3.218, 20.622], [2.74, 1.469, 22.401], [7.958, 6.727, 20.433], [0.878, 0.179, 17.519], [-0.015, 6.721, 20.633], [2.485, 3.44, 18.363], [0.623, 7.295, 14.313], [9.154, 4.962, 18.806], [2.741, 8.46, 22.389], [6.699, 6.718, 22.015], [1.016, 4.772, 15.451], [9.365, 4.973, 20.92], [3.465, 3.771, 16.702], [6.652, 4.895, 18.478], [6.694, 3.222, 22.015], [2.706, 6.698, 20.441], [7.869, 6.733, 18.341], [2.593, 9.974, 18.183], [9.365, 8.468, 20.932], [2.7, 10.222, 20.444], [2.701, 3.209, 20.435], [2.739, 4.956, 22.395], [9.366, 1.47, 20.927], [0.299, 1.471, 22.457], [0.296, 4.97, 22.453], [6.697, 10.22, 22.023], [5.539, 8.368, 16.368], [6.485, 1.31, 18.359], [-0.022, 3.22, 20.636], [1.45, 10.216, 22.032], [5.55, 8.466, 22.446], [-0.021, 10.218, 20.649], [7.594, 3.076, 18.254], [5.214, 5.0, 16.988], [5.544, 4.969, 22.444], [3.735, 9.864, 16.452], [7.986, 4.977, 22.386], [-0.206, 4.78, 17.035], [4.896, 1.458, 16.572], [3.526, 1.483, 18.316], [6.153, 3.122, 16.635], [1.449, 6.712, 22.026], [3.051, 3.932, 14.692], [1.622, 8.214, 17.684], [4.109, 1.47, 20.925], [9.038, 8.481, 18.792], [5.547, 1.475, 22.448], [9.083, 1.476, 18.71], [6.564, 8.601, 18.175], [4.117, 8.464, 20.922], [-0.319, 1.458, 16.68], [5.225, 10.219, 20.638], [8.67, 0.027, 16.48], [1.449, 3.216, 22.024], [5.231, 6.714, 20.624], [3.947, 4.934, 18.823], [6.137, -0.042, 15.942], [2.797, 5.896, 14.182], [7.535, 9.929, 15.606], [7.484, 8.433, 15.422], [1.321, 6.014, 14.555], [7.271, 3.513, 14.125], [7.897, 5.918, 14.525], [4.209, 6.448, 14.298], [2.042, 9.491, 14.303], [0.442, 1.043, 14.823], [-0.136, 8.604, 16.143], [1.402, 5.255, 18.23], [4.141, 6.779, 16.936], [1.496, 8.148, 13.404], [7.841, 6.884, 15.668], [3.372, 9.168, 15.019]]}, "run_times": ["melt and quench of 2 cells with the learned potential PET-MAD, 64 runs (160 atoms): 2,404 to 5,234 s each on 4 vCPUs (AMD EPYC, Intel Xeon).", "r²SCAN relaxation, 128 runs (160 atoms): 104 to 851 s each on 16 vCPUs (AMD EPYC, Intel Xeon).", "HSE06 single point, 4 runs (160 atoms): 372 to 573 s each on 16 vCPUs (AMD EPYC, Intel Xeon)."]}